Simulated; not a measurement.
{"formula": "La2Co2Ge", "space_group": "C2/c", "property": "electric field gradients and quadrupole couplings", "method": {"name": "r²SCAN", "program": "dft", "known_error": "In our tests on 74 crystals, none a known magnet or with a U, 83 quadrupole couplings lay typically 10% from the measured ones, but small ones can be far off, and in four salts with nearly degenerate d orbitals Fe's Mössbauer splittings were mostly 1.6 to 3 times too large."}, "notes": ["The gradients are for atoms at rest. Vzz is the tensor's principal value of largest size. A coupling is the size of eQVzz/h, for the isotope's tabulated quadrupole moment Q (Stone, IAEA, INDC(NDS)-0833, 2021).", "The gradients are those of the magnetic state, whose order, uneven filling of the orbitals or slight distortion can give a site a gradient or an asymmetry that the structure's symmetry forbids. Where it makes a site's atoms differ, the largest is given. An NQR line leaves out the hyperfine field of that order, which would split it.", "The remaining notes are on the crystal's structure and ground state.", "r²SCAN puts the magnetic metals Cr, Fe and Co too low in energy beside many of their compounds, so one that has been made can seem unstable, most of all where that element is among its competing phases.", "r²SCAN can give a metal moments that are too large, or that the real one lacks, and can choose the wrong order."], "caution": "Some of these results are doubtful; see the notes after them.", "structure": {"cell": {"a": 9.377, "b": 5.709, "c": 7.897, "beta": 103.97}, "sites": [["La", "8f", 0.1461, 0.1438, 0.147], ["Co", "8f", 0.1473, 0.3618, 0.4992], ["Ge", "4e", 0, 0.6288, 0.25]], "relaxed_in": "r²SCAN", "starting_structure": "a calculated one from the Alexandria database"}, "values": {"sites": {"La": {"Vzz_1e21_V_per_m2": 11.6, "asymmetry": 0.8, "isotope": "139La", "quadrupole_coupling_size_MHz": 58.0, "highest_NQR_line_MHz": 11.6}, "Co": {"Vzz_1e21_V_per_m2": 1.25, "asymmetry": 0.98, "isotope": "59Co", "quadrupole_coupling_size_MHz": 12.6, "highest_NQR_line_MHz": 2.43}, "Ge": {"Vzz_1e21_V_per_m2": 1.28, "asymmetry": 0.41, "isotope": "73Ge", "quadrupole_coupling_size_MHz": 6.09, "highest_NQR_line_MHz": 1.0}}}, "ground_state": {"method": "r²SCAN", "program": "dft", "energy_above_hull_meV_per_atom": 198, "magnetic_order": "antiferromagnetic"}, "notes_on_the_results": {"notes": ["By Löwdin's projections, Co's d orbitals hold 7.87 electrons, and dxy + dx²−y² − (dxz + dyz)/2 − dz² is −0.04, with z along the axis of Vzz. These counts move charge from anions to cations, so they compare only between sites with like neighbours, and to about 0.03 electron. A positive imbalance makes Vzz more positive, but uneven p orbitals, which aren't counted, often outweigh it.", "At La and Ge, a coarser mesh of k-points may change the gradient by up to a quarter, or by 0.04 × 10²¹ V/m² where it is small.", "Where the asymmetry is near 1, Vzz's sign and axis say little."]}, "run_times": {"this_property": ["r²SCAN single point with electric field gradients, 2 runs (10 atoms, spin-polarised): 3.4 min (968 k-points) and 10 min (1,920 k-points) on 16 vCPUs (AMD EPYC).", "r²SCAN single point (10 atoms, 486 k-points, spin-polarised): 2.2 min on 16 vCPUs (AMD EPYC).", "Together these used 4.2 vCPU-hours."]}}